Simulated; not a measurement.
{"formula": "Ag2SnSiS4", "space_group": "Pmn2_1", "property": "relaxed structure and formation energy", "method": {"name": "r²SCAN", "program": "dft", "known_error": "On compounds other than oxides and halides in our tests, it missed measured formation enthalpies by 0.06 eV per atom and volumes by 1.6% on average. Its competing phases and elements may have used any of our builds. Put on one zero, their energies agreed within 0.13 meV per atom in nine of ten, but about one magnetic run in fifty ended in another state."}, "notes": ["A learned potential took the relaxation's first steps, and DFT finished it. No distortion of lower symmetry was looked for, except any that an order of spins or orbitals brings, so the crystal may be unstable against one.", "The values with spin–orbit coupling rest on a further run, with no atom moved. All the others leave it out.", "The hull is built from a list of measured and predicted phases of these elements, in the same method. Most of those were relaxed by a learned potential and then loosely by DFT, which in a few left the potential's cell as it was.", "In our tests the cohesive energies of 22 transition metals missed by 0.4 eV per atom on average, and a compound carries its elements' errors in proportion.", "A label such as S1 counts that element's sites, in the structure's order.", "Our list of phases has no other structure of this formula, so none was compared.", "r²SCAN puts Cu's and Ag's filled d levels too high, so such a compound's gap is typically 0.6 to 1.1 eV too narrow, and can close."], "structure": {"cell": {"a": 9.064, "b": 6.502, "c": 6.184}, "sites": [["Ag", "4b", 0.2521, 0.2034, 0], ["Sn", "2a", 0, 0.2665, 0.4628], ["Si", "2a", 0, 0.6645, 1.0016], ["S", "2a", 0, 0.3521, 0.8879], ["S", "2a", 0, 0.6562, 0.3525], ["S", "4b", 0.1954, 0.8149, 0.9045]], "relaxed_in": "r²SCAN", "before_relaxation": {"source": "a calculated one from the Alexandria database", "space_group": "Pmn2_1", "cell": {"a": 9.059, "b": 6.593, "c": 6.277}, "sites": [["Ag", "4b", 0.2488, 0.2023, 0], ["Sn", "2a", 0, 0.282, 0.4573], ["Si", "2a", 0, 0.6713, 0.9976], ["S", "2a", 0, 0.3606, 0.8869], ["S", "2a", 0, 0.6707, 0.3455], ["S", "4b", 0.1968, 0.819, 0.8989]]}}, "values": {"formation_energy_eV_per_atom": -0.466, "energy_above_hull_meV_per_atom": 11, "cohesive_energy_eV_per_atom": 3.65, "band_gap_eV": 1.99, "gap_is_direct": false, "least_direct_gap_eV": 2.07, "density_g_per_cm3": 4.47, "volume_Å3_per_atom": 22.78, "magnetic_order": "none", "formation_energy_with_spin_orbit_eV_per_atom": -0.462, "band_gap_with_spin_orbit_eV": 1.96, "least_direct_gap_with_spin_orbit_eV": 2.05, "dimensions_of_bonding": 3, "is_polar": true, "nearest_neighbours_Å": {"Si–S": 2.11, "Ag–S": 2.55, "Sn–S": 2.62}, "neighbours": {"Ag": "4 S at 2.55 to 2.64 Å [AgS₄ tetrahedron, angles 97 to 123°]", "Sn": "4 S (1 at 2.62, 1 at 2.69 and 2 at 2.83 Å) [SnS₄, with angles of 93, 98, 99 and 154°]", "Si": "4 S (2 at 2.11, 1 at 2.15 and 1 at 2.17 Å) [SiS₄ tetrahedron, angles 107 to 114°]", "S1": "1 Si at 2.15 Å, 2 Ag at 2.58 Å and 1 Sn at 2.69 Å", "S2": "1 Si at 2.17 Å, 2 Ag at 2.59 Å and 1 Sn at 2.62 Å", "S3": "1 Si at 2.11 Å, 2 Ag at 2.55 and 2.64 Å and 1 Sn at 2.83 Å"}, "shortest_distances_of_other_pairs_Å": {"Ag–Sn": 3.69, "Ag–Si": 3.77, "Sn–Si": 3.85}, "lowest_mixture_of_other_formulas": [{"formula": "Ag10Si3S11", "space_group": "P-1", "share_of_atoms": 0.6, "formation_energy_eV_per_atom": -0.4, "structure_is_from": "the Materials Project"}, {"formula": "SnSiS3", "space_group": "P2_1/c", "share_of_atoms": 0.25, "formation_energy_eV_per_atom": -0.659, "structure_is_by_analogy": true}, {"formula": "SnS", "space_group": "Pnma", "share_of_atoms": 0.15, "formation_energy_eV_per_atom": -0.488, "structure_is_from": "the Materials Project"}], "energy_above_that_mixture_meV_per_atom": 11}, "notes_on_the_results": {"notes": ["Through its 4 S, Ag shares corners with 4 Ag (Ag–S–Ag 103 to 125°), 4 Sn and 4 Si. Through its 4 S, Sn shares corners with 8 Ag and 4 Si. Through its 4 S, Si shares corners with 8 Ag and 4 Sn.", "The formation energy is relative to fcc Ag, grey Sn, diamond Si and orthorhombic S₈.", "No moments survive from a start with parallel spins.", "The band gap is indirect, from a point near k = (0.46, 0.5, 0) to the zone-boundary point k = (0, 0.5, 0). The least direct gap lies at the zone-boundary point k = (0, 0.5, 0). Here k is in the reciprocal axes of the conventional cell."]}, "run_times": {"relaxation_and_ground_state": ["The learned potential PET-MAD, first guess at the structure, which DFT may not use (16 atoms): 14 s on 4 vCPUs (AMD EPYC).", "r²SCAN single point, 3 runs (16 atoms): from 17 s (24 k-points) to 36 s (96 k-points) on 4 vCPUs (AMD EPYC), summing to 81 s.", "r²SCAN relaxation (16 atoms, 24 k-points, 7 steps): 29 s on 4 vCPUs (AMD EPYC).", "r²SCAN single point with band energies, 2 runs (16 atoms, 24 k-points): 13 s (bands at 47 k-points) and 17 s (bands at 68 k-points) on 16 vCPUs (AMD EPYC).", "r²SCAN single point with band energies, 3 runs (16 atoms, 24 k-points): from 12 s (bands at 7 k-points) to 23 s (bands at 17 k-points) on 4 vCPUs (AMD EPYC), summing to 52 s.", "r²SCAN+SOC single point with band energies (16 atoms, 24 k-points, bands at 13 k-points): 26 s on 16 vCPUs (AMD EPYC).", "Together these used 27 vCPU-minutes."]}}